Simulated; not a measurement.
{"material": "amorphous Ta₅₃Ti₂₈Nb₁₁Si₈ oxide", "family": "optical oxide films and glasses", "design": {"base": "Ta", "second": "Si", "second_percent": 8, "third": "Nb", "third_percent": 11, "fourth": "Ti", "fourth_percent": 28}, "nominal_atomic_percent": {"Nb": 3.31, "O": 69.88, "Si": 2.41, "Ta": 15.96, "Ti": 8.43}, "method": "One cell of this glass, which learned potentials quenched from the melt and DFT then relaxed. One cell's values scatter about the glass's. Springs kept the hot anions from pairing. So fast a quench leaves more disorder than a real glass has, and the composition may really crystallise or unmix. VASP then calculated the cells in r²SCAN+rVV10 at one k-point, without spin. A cell counts as relaxed if no force is over 0.15 eV/Å. A learned potential proposes how the ions follow a strain or a field, and directions in which it slides are pinned. That can leave one cell's modulus a fifth too high. The moduli are Voigt's averages, an upper bound. Neighbours are counted within 1.32 times the cation's usual distance to its three nearest anions, and their means are over the cations. The mean bond length averages each kind of bond's median. The formation energy is from the elements' crystals and molecules, whose runs had their own cutoff and k-meshes, with no correction. The electrons' responses are plain r²SCAN's. The spectrum is of independent electrons on a finer mesh, with the empty bands raised by HSE06's shift. Tauc's line is fitted where α is 30,000 to 200,000 per cm, and no gap is given where it ends well below the cells' lowest transitions. The index is at 633 nm, from ε∞ in a finite field, with that spectrum's dispersion.", "check_against_measurements": {"summary": "Against measurements on dense films and bulk glasses of oxides and oxynitrides, this method's mean error, and its root-mean-square error in a change, were: density 1% low and 5% (45 cases); Young's modulus 18% low and 21% (29 cases); index 1% high and 3% (34 cases); dielectric constant κ 3% low and 37% (76 cases); Tauc gap 13% low and 23% (31 cases, and 1 with no value). Over amorphous materials of all sorts, they were 1% high and 2% for 50 bond lengths, and 1% high and 13% for 53 coordination numbers. No formation energy or thermal conductivity was compared.", "properties": {"density": {"bar": "met", "least_change_taken_as_resolved": "12%"}, "Young's modulus": {"bar": "missed, with an error in a change of 21% (23% among films), against a bar of 11% and 64% for predicting no change", "least_change_taken_as_resolved": "26%"}, "refractive index": {"bar": "missed, with an error in a change of 4.1% among films, against a bar of 3.5% and 19% for predicting no change", "least_change_taken_as_resolved": "7%"}, "dielectric constant κ": {"bar": "missed, with an error in a change of 37% (45% among films), against a bar of 15% and 90% for predicting no change", "least_change_taken_as_resolved": "57%"}, "Tauc gap": {"bar": "missed, with an error in a change of 23%, against a bar of 9% and 39% for predicting no change", "least_change_taken_as_resolved": "26%"}, "mean bond length": {"bar": "missed, with an error in a change of 2.7% among films, against a bar of 2% and 22% for predicting no change", "least_change_taken_as_resolved": "4%"}, "mean coordination number": {"bar": "missed, with an error in a change of 13% (15% among films), against a bar of 10% and 69% for predicting no change", "least_change_taken_as_resolved": "17%"}}}, "atoms_in_the_cell": {"Nb": 4, "O": 70, "Si": 2, "Ta": 16, "Ti": 8}, "density_g_per_cm3": 6.02, "youngs_modulus_gpa": 99.678, "mean_coordination": 5.5, "mean_bond_length_angstrom": 1.93, "formation_energy_ev_per_atom": -3.06, "bulk_modulus_gpa": 60.615, "shear_modulus_gpa": 40.654, "failures": [], "structure_from_the_learned_potential": {"cubic_cell_side_angstrom": 11.203, "positions_angstrom": {"Nb": [[0.282, 1.321, 4.271], [3.129, 6.172, 6.003], [3.565, 0.312, 0.21], [4.222, 3.782, 10.428]], "O": [[4.355, 0.974, 7.743], [6.221, 7.365, 10.735], [1.15, 9.148, 0.026], [0.279, 0.932, 9.184], [4.61, 3.688, 8.298], [0.006, 9.527, 8.776], [4.467, 10.833, 9.952], [0.343, 2.987, 0.22], [4.639, 11.013, 3.78], [8.131, 0.145, 2.362], [7.82, 6.889, 5.861], [10.322, 2.268, 2.892], [0.589, 0.953, 6.086], [4.598, 9.992, 6.184], [3.548, 1.787, 5.373], [8.743, 7.335, 0.366], [4.361, 7.242, 1.607], [9.453, 0.868, 4.849], [6.752, 0.035, 5.334], [1.468, 4.23, 2.286], [6.101, 8.89, 4.287], [7.794, 1.516, 0.14], [10.134, 8.489, 6.898], [8.316, 4.328, 8.245], [4.323, 1.381, 1.552], [6.345, 4.401, 5.905], [10.705, 7.586, 4.578], [1.477, 7.142, 6.851], [6.835, 2.175, 7.368], [7.6, 2.454, 4.785], [2.465, 9.751, 7.952], [9.384, 10.527, 9.955], [7.407, 9.63, 0.218], [7.539, 3.112, 2.393], [3.444, 9.988, 1.21], [3.58, 8.111, 10.276], [10.635, 5.639, 2.131], [3.689, 6.692, 7.772], [2.212, 4.241, 10.435], [5.473, 8.906, 8.398], [1.171, 9.475, 5.409], [1.665, 0.59, 11.119], [10.202, 5.897, 7.593], [1.953, 2.473, 7.879], [1.866, 6.492, 0.7], [1.914, 8.394, 2.69], [6.222, 3.488, 10.114], [10.355, 11.127, 0.823], [9.533, 1.992, 7.201], [4.915, 3.033, 3.629], [0.689, 3.233, 4.751], [8.361, 10.724, 7.401], [4.453, 5.716, 10.334], [8.179, 8.277, 9.197], [7.034, 5.241, 0.95], [4.625, 4.148, 0.976], [6.14, 5.509, 3.445], [6.175, 5.964, 8.297], [10.02, 5.175, 4.85], [11.181, 3.45, 8.791], [10.337, 8.566, 2.221], [7.987, 7.262, 3.191], [3.327, 4.381, 6.167], [0.165, 10.817, 3.422], [1.998, 1.387, 3.264], [9.016, 3.946, 10.68], [4.652, 6.833, 5.194], [10.864, 5.64, 10.445], [3.353, 2.096, 10.265], [1.776, 5.925, 4.552]], "Si": [[7.635, 8.178, 10.738], [5.548, 10.277, 4.912]], "Ta": [[8.008, 1.109, 6.383], [3.832, 1.466, 3.471], [9.717, 6.663, 5.973], [6.562, 7.075, 4.45], [0.44, 8.962, 3.582], [7.528, 3.454, 0.321], [8.604, 1.672, 3.258], [4.936, 7.215, 9.072], [0.162, 10.569, 10.556], [2.802, 8.155, 0.797], [0.839, 4.942, 0.562], [6.564, 4.148, 7.773], [4.227, 10.321, 8.038], [3.563, 2.576, 7.067], [0.495, 4.819, 3.794], [0.914, 8.846, 7.112]], "Ti": [[9.382, 7.079, 2.014], [5.378, 5.962, 0.814], [9.244, 9.498, 8.395], [8.494, 11.091, 0.482], [0.036, 1.867, 7.64], [1.339, 2.444, 10.123], [9.972, 4.742, 9.1], [6.425, 3.804, 4.074]]}}, "structure_relaxed_by_dft": {"cubic_cell_side_angstrom": 11.0, "positions_angstrom": {"Nb": [[0.317, 0.673, 4.508], [2.932, 6.053, 5.953], [3.611, 0.261, 0.203], [4.292, 3.734, 10.11]], "O": [[4.604, 1.038, 7.639], [6.082, 7.192, 10.502], [1.015, 9.006, 0.176], [0.173, 1.077, 9.056], [4.521, 3.737, 8.188], [0.003, 9.381, 8.59], [4.624, 10.606, 9.816], [0.395, 2.835, 0.289], [4.54, 10.591, 3.626], [7.924, 0.257, 2.252], [7.778, 6.937, 5.89], [10.32, 2.41, 3.103], [0.349, 0.341, 6.496], [4.58, 9.789, 6.072], [3.367, 1.489, 5.344], [8.673, 7.229, 0.088], [4.369, 7.196, 1.57], [9.259, 0.793, 4.877], [6.624, 0.106, 5.09], [1.481, 4.001, 2.57], [6.127, 8.556, 4.295], [7.474, 1.583, 10.982], [9.95, 8.632, 6.592], [8.325, 4.647, 7.891], [4.194, 1.399, 1.577], [6.434, 4.791, 5.448], [10.639, 7.454, 4.532], [1.715, 7.692, 6.352], [6.558, 2.472, 6.96], [7.563, 2.532, 4.626], [2.404, 9.986, 7.816], [9.15, 10.35, 9.721], [7.204, 9.469, 0.151], [7.532, 3.099, 2.283], [3.424, 9.785, 1.249], [3.282, 8.023, 10.069], [10.296, 5.15, 2.111], [3.276, 6.301, 7.806], [2.297, 4.097, 10.396], [5.252, 8.629, 8.25], [1.058, 9.809, 4.883], [1.734, 0.519, 10.806], [10.372, 6.102, 7.544], [2.03, 2.303, 7.798], [1.909, 6.243, 0.96], [1.829, 8.258, 2.692], [6.376, 3.8, 9.571], [10.082, 0.139, 0.727], [9.261, 2.089, 7.136], [4.86, 2.774, 3.711], [0.486, 2.633, 5.327], [7.924, 10.672, 7.354], [4.305, 5.638, 10.418], [7.923, 8.166, 8.827], [7.325, 5.367, 1.018], [5.287, 3.839, 0.774], [5.738, 5.405, 3.076], [5.886, 6.029, 7.968], [9.723, 4.975, 4.899], [0.132, 3.56, 8.589], [9.961, 7.998, 2.053], [7.883, 6.716, 3.239], [3.472, 4.221, 5.983], [10.562, 10.576, 3.141], [1.824, 1.055, 3.326], [8.92, 3.912, 10.339], [4.422, 6.696, 5.115], [10.825, 5.571, 10.432], [3.475, 2.029, 10.075], [1.386, 5.324, 4.941]], "Si": [[7.477, 8.05, 10.405], [5.524, 9.975, 4.782]], "Ta": [[7.773, 1.204, 6.246], [3.701, 1.236, 3.454], [9.631, 6.612, 5.912], [6.423, 6.686, 4.496], [0.155, 8.73, 3.256], [7.387, 3.495, 0.2], [8.597, 1.686, 3.206], [4.58, 7.056, 9.002], [0.114, 10.425, 10.322], [2.665, 7.979, 0.889], [0.843, 4.694, 0.817], [6.582, 4.356, 7.53], [4.238, 10.22, 7.898], [3.592, 2.514, 6.907], [0.251, 4.108, 4.028], [0.87, 9.268, 6.791]], "Ti": [[8.944, 6.455, 1.743], [5.477, 5.9, 0.989], [8.996, 9.408, 8.126], [8.236, 10.972, 0.393], [0.005, 2.008, 7.422], [1.433, 2.362, 9.945], [9.985, 4.88, 8.985], [6.31, 3.748, 3.764]]}}, "run_times": ["melt and quench on the learned potential PET-MAD-S 1.6 (with VASP's single points, to correct its pressure), 6 runs (96 to 103 atoms): 9,249 to 10,541 s each on 4 vCPUs (AMD EPYC).", "r²SCAN+rVV10 relaxation in VASP, 6 runs (96 to 103 atoms): 1,151 to 4,653 s each on 16 vCPUs (AMD EPYC).", "r²SCAN response to a field in VASP, 4 runs (96 to 100 atoms): 1,107 to 2,611 s each on 16 vCPUs (AMD EPYC, Intel Xeon).", "r²SCAN+rVV10 force constants in VASP, 4 runs (96 to 100 atoms): 476 to 704 s each on 16 vCPUs (AMD EPYC, Intel Xeon).", "r²SCAN+rVV10 elastic constants in VASP, 5 runs (96 to 100 atoms): 1,037 to 2,037 s each on 16 vCPUs (AMD EPYC).", "HSE06 levels in VASP, 4 runs (96 to 100 atoms): 189 to 343 s each on 16 vCPUs (AMD EPYC).", "r²SCAN optical spectrum in VASP, 4 runs (96 to 100 atoms): 587 to 1,101 s each on 16 vCPUs (AMD EPYC, Intel Xeon).", "r²SCAN+rVV10 elastic constants in VASP, with no result: 1,720 s on 16 vCPUs (AMD EPYC)."]}